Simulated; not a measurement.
{"formula": "WSe2", "space_group": "P6_3/mmc", "property": "point defect", "of": {"defect": "Sc on W's site"}, "method": {"name": "HSE06 supercell at one k-point, with the atoms relaxed from where r²SCAN+rVV10 left them after a search in PBEsol, and corrected for its size, with r²SCAN+rVV10's changes of energy in a larger supercell of 114 atoms", "program": "VASP 6.6.1, with our DFT code for the band gap and the permittivities, and pydefect 0.10.1 for the correction", "known_error": "This sort of defect wasn't checked systematically, but donors' levels deeper than 0.1 eV were 0.3 eV from measured ones on average, and anion vacancies' 0.5 eV; those tests had no larger supercell and no relaxation in the hybrid. This method failed a later check on 3d metals on a host atom's site, though it would have passed without the cases in Ge. It missed 10 of 29 measured levels, and we allowed at most a fifth. With each missed one put at a band edge, it was off by 22% of the gap on average, and a guess of mid-gap by 22%. That leaves out 16 more, which it hadn't settled or hadn't been run for. Of the 14 in hosts other than Ge it missed 1, and was off by 9%, against that guess's 22%."}, "notes": ["Charges from +1 to −2 were calculated, in a supercell of 54 atoms whose images lie 9.9 Å apart. There, at one mean-value k-point, away from Γ, VASP relaxed 15 defect structures with PBEsol, and then, with r²SCAN+rVV10, the best at each charge that the defect held. A relaxation stops, often at its first step in the second functional, once it is predicted to gain under 4 meV more in the first or 8 meV in the second, and that gain is counted. One that runs out of steps may have up to 50 meV left. The size correction (after Kumagai and Oba) uses a static permittivity of 6.4 to 14.6 by axis.", "Where Sc has a partly filled d or f shell, its levels are less sure, since its starting structures and spins come from semilocal functionals, and a hybrid too can misplace such a shell.", "No charge more negative than −2 was calculated, though it may reach one, so a level may be missing. This Sc has three valence electrons fewer than the W that it replaces, so the defect could take electrons as far as a charge of −3, and may well have further acceptor levels. Each charge's spin was chosen at a k-point that splits degenerate levels, and in PBEsol unless another came close there, so a higher one may be the true one. Only the nearest neighbours are listed, so longer bonds may be left out.", "The remaining notes are on the crystal's structure and ground state.", "The gap in r²SCAN+rVV10 is typically 20 to 30% too narrow, by our tests."], "caution": "Some of these results are doubtful; see the notes after them.", "values": {"host_band_gap_eV": 1.52, "stable_charges": [0, -1, -2], "further_charges_may_be_stable": true, "transition_levels": [{"charges": "0/-1", "above_valence_band_eV": 0.46, "below_conduction_band_eV": 1.06}, {"charges": "-1/-2", "above_valence_band_eV": 0.9, "below_conduction_band_eV": 0.62}], "capture_of_a_carrier": {"charge_before": 0, "captures": "electron", "zero_phonon_line_eV": 1.06, "relaxation_energy_eV": 0.02, "mean_phonon_energy_meV": null, "huang_rhys_factor": null, "classical_barrier_to_nonradiative_capture_eV": null, "emission_peak_if_radiative_eV": 1.04, "emission_width_at_300_K_eV": 0.08}}, "structure": {"cell": {"a": 3.3, "c": 13.149}, "sites": [["W", "2c", "1/3", "2/3", 0.25], ["Se", "4f", "1/3", "2/3", 0.6233]], "relaxed_in": "r²SCAN+rVV10", "starting_structure": "a measured one from the Crystallography Open Database"}, "ground_state": {"method": "r²SCAN+rVV10", "program": "our DFT code", "energy_above_hull_meV_per_atom": 0, "magnetic_order": "none"}, "notes_on_the_results": {"notes": ["VASP then relaxed the perfect cell and four of the defect's structures in HSE06, on the same lattice but without dispersion forces. The perfect cell's atoms moved by up to 0.02 Å, which gained 0.13 eV, and the defect's structures were given the same moves beforehand. The valence-band top is the perfect cell's highest level, moved by r²SCAN's step from its k-point to the true top. The gap of 1.52 eV is HSE06's by our DFT code on r²SCAN's structure, plus the 0.02 eV by which relaxing widened it at the cell's k-point. These values leave out spin–orbit coupling, which narrows the ground state's gap by 0.08 eV.", "With r²SCAN+rVV10, VASP also relaxed the states that are stable or nearly so in a larger supercell, of 114 atoms whose images lie 14.4 Å apart, and corrected them likewise. That changed their energies by −0.03 eV at +1, −0.12 eV at 0, −0.09 eV at −1 and −0.20 eV at −2. HSE06 wasn't run in that cell, and its energies at those charges are given the same changes. A still larger cell might move a level by up to as much again, either way.", "As the Fermi level rises through the gap, the defect's charge goes from 0 to −1, then −2. (0/−1) lies 0.46 eV above the valence-band top and 1.06 eV below the conduction-band bottom. (−1/−2) lies 0.90 eV above the valence-band top and 0.62 eV below the conduction-band bottom. No positive state was found to be stable in the gap (though the crossing (+1/0) lies only 0.24 eV inside the valence band).", "Counting from the valence-band top, the study from r²SCAN+rVV10's energies, in HSE06's gap of 1.50 eV on r²SCAN's structure, has (0/−1) at 0.43 eV; (−1/−2) at 0.82 eV.", "At a charge of −1, with two unpaired electrons and 79% of the atoms' spin on five W, it has 6 Se at 2.58 to 2.62 Å, where W had 6 Se at 2.52 Å. At a charge of −2, with one unpaired electron and 71% of the atoms' spin on four W, it has 6 Se at 2.60 Å, where W had 6 Se at 2.52 Å. At a charge of 0, with one unpaired electron and 90% of the atoms' spin on six W, it has 6 Se at 2.59 to 2.62 Å, where W had 6 Se at 2.52 Å.", "The defect's own relaxation in HSE06 gained 0.01 eV at +1, 0.02 eV at 0, 0.01 eV at −1 and 0.01 eV at −2.", "At a charge of 0 the defect can capture an electron from the conduction-band bottom, which frees 1.06 eV. The atoms then move, by 1.0 amu^½ Å in mass-weighted distance, and give 0.02 eV to phonons, so the emission peaks at 1.04 eV. They relax too little within the cell for the phonons' energy to be told from noise, but by a classical estimate the band is 0.08 eV wide at half its height at 300 K. As it came, that energy is 21 meV, for a Huang–Rhys factor of 1.0, which is only for information. The two states' parabolas cross 13.5 eV up, which is the classical barrier to capture without light. Any error in HSE06's gap passes into these energies. With so little relaxation the barrier can't be told from noise either. In our one test, HSE06 put the emission of C in GaN 0.6 eV too low.", "In r²SCAN another spin lay about as low at a charge of 0 and −1. The hybrid may not have been run with that spin, so such a charge may be more stable than it seems here.", "The functionals r²SCAN+rVV10, HSE06 and DD-RSH-CAM agree that this defect can turn negative (an acceptor level), and that it is stable at a charge of 0, −1 and −2. A level counts here however deep it is, and needn't dope the crystal. Further charges may be stable in each. Of the levels that can be compared, (−1/−2) differs most: r²SCAN+rVV10, HSE06 and DD-RSH-CAM put it 55%, 59% and 60% of the way up their gaps, and differ by 5% of the gap. These results aren't independent: each hybrid starts from r²SCAN+rVV10's structures and spins and tries no other charge, and r²SCAN+rVV10 takes HSE06's band edges.", "Across a series of dopants on W's site in this crystal, r²SCAN+rVV10, HSE06 and DD-RSH-CAM mostly agree on the trend of the levels that all three give as values. Among 15 dopants, 109 pairs of those levels have the same charges and lie at least 5% of the gap apart in some functional, and all three put 108 of these pairs in the same order. That leaves out any level that one of them doesn't settle, on which they may agree less. On whether a dopant can turn positive, negative, both or neither anywhere in the gap, they agree for 13 of the 15 whose stable charges all three give."]}, "run_times": {"this_property": ["Our DFT code, r²SCAN single point, 2 runs (6 atoms): 4 s (363 k-points) and 6 s (98 k-points) on 4 vCPUs.", "Our DFT code, r²SCAN single point with band energies, 3 runs (6 atoms): from 4 s (98 k-points, bands at 27 k-points) to 15 s (243 k-points, bands at 4 k-points) on 4 vCPUs, summing to 28 s.", "Our DFT code, HSE06 single point with band energies (6 atoms, 128 k-points, bands at 3 k-points): 21 s on 16 vCPUs (AMD EPYC).", "Our DFT code, r²SCAN DFPT Γ-point phonons, permittivity and Born charges with their ground state (6 atoms, 128 k-points, further k-points of its own for the field's response): 44 s on 4 vCPUs (AMD EPYC 9R45).", "pydefect, finite-size charge corrections, 24 runs: 2 to 3 s each on 4 vCPUs, summing to 66 s.", "Its runs, timed or not, include those on the perfect crystal, and the semilocal search for the defect's structures."]}}